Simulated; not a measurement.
{"formula": "EuTe", "space_group": "Fm-3m", "property": "sound speeds, the Debye temperature, and rough estimates of the thermal conductivity", "method": {"name": "Christoffel's equation for sound, starting from the crystal as relaxed in r²SCAN", "program": "dft", "run_in": "r²SCAN", "by_quantity": ["Debye temperature, longitudinal speed of sound, transverse speed of sound: r²SCAN, from the elastic constants"], "in_general": "The elastic constants, from strained cells in the ground state's own method, give the speeds and the Debye temperature. Cahill's model gives the conductivity of a glass, and Slack's formula a rough one for the crystal, with no scattering calculated and the anharmonicity guessed from Poisson's ratio. In our test on 51 measured crystals, with r²SCAN's elastic constants, Slack's was typically off by a factor of 2.6, either way. The ground state's own program gives the stresses. Our own scripts fit the elastic constants to them, and apply the published formulas.", "caveats": ["The ground state's runs didn't search the filling of the open d or f shell, so a state of lower energy, perhaps with a gap, may have been missed."]}, "values": {"longitudinal_sound_speed_of_a_polycrystal_in_km/s": 3.24, "shear_sound_speed_of_a_polycrystal_in_km/s": 1.96, "Debye_mean_of_the_sound_speeds_in_km/s": 2.12, "highest_sound_speed_in_any_direction_in_km/s": 3.78, "lowest_sound_speed_in_any_direction_in_km/s": 1.62, "acoustic_impedance_of_a_polycrystal_in_MRayl": 21.3, "Debye_temperature_from_the_elastic_constants_in_K": 192, "least_lattice_thermal_conductivity_at_300_K_by_Cahill's_model_in_W/(m_K)": 0.36, "lattice_thermal_conductivity_at_300_K_by_Slack's_formula_in_W/(m_K)": null}, "structure": {"cell": {"a": 6.561}, "sites": [["Eu", "4a", 0, 0, 0], ["Te", "4b", 0.5, 0.5, 0.5]], "relaxed_in": "r²SCAN", "starting_structure": "a measured one from the Crystallography Open Database"}, "notes_on_the_results": {"notes": ["Sound, from the elastic constants by the DFT code's r²SCAN: in a polycrystal 3.24 km/s lengthwise and 1.96 in shear, from a bulk modulus of 35.2 GPa, a shear modulus of 25.3 GPa and a density of 6.57 g/cm³. Its acoustic impedance is 21.3 MRayl.", "The three waves' speeds in km/s are 3.78, 1.62 and 1.62 along a. Over all directions they range from 1.62 to 3.78.", "Debye temperature: 192 K, from a mean speed of 2.12 km/s, which is over the single crystal's directions and weights the slowest waves most.", "Cahill's model gives 0.36 W/(m K) at 300 K for the conductivity that its lattice would have as a glass, which is roughly the least that it could have.", "In r²SCAN it is a metal, whose electrons carry and scatter heat, so Slack's estimate is left out."]}, "run_times": {"this_calculation": ["r²SCAN relaxation in a fixed cell for the elastic constants, 3 runs (2 atoms, 18×18×18 k-mesh, spin-polarised, 1 step): 16 s to 2.8 min each on 16 vCPUs (Intel Xeon), summing to 4.1 min."]}}